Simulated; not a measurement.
{"material": "amorphous SiO₂/largely crystalline HfO₂ with an oxide layer of 50% Pa and 50% Ti, at 3.6×10¹⁴ cations/cm²", "family": "thinner and thicker dipole layers between amorphous silica and largely crystalline hafnia", "design": {"dopant": "Pa", "codopant": "Ti", "share": 50, "cations": 4}, "added_cations_1e14_per_cm2": {"Pa": 1.81, "Ti": 1.81}, "method": "Learned potentials made this structure. NEP89 quenched the two films, and PET-MAD relaxed them, and then, with every mass set to 25 u, melted the middle of the stack at 5000 K, held it at 3200 K for 4.5 ps, cooled it to 1400 K in 9 ps and then to 100 K, and relaxed it. r²SCAN at 500 eV (PAW, Γ point, dipole correction) then relaxed it for up to 12 steps, towards 0.12 eV/Å. Atoms tagged 0 stayed where the potentials put them, and those tagged 2 moved as one body. The undoped stacks' and crystalline oxides' values were calculated beforehand in the DFT code, with the same PAW files. A threshold shift is the vacuum step of a blank, which is the same stack with a layer of HfO₂, less this stack's. The blank's layer has as many cations as this one. What HSE06 adds to the blank is taken from a blank with eight. No cell was tested for whether bonds still join the silica to the hafnia.", "check_against_measurements": "At this dose the method failed its check. With La, Al and Y, mean shifts from the blank were 0.165 V off, where predicting no shift gives 0.166, though the three came out in the measured order. From the stack with no layer, which wasn't the check's zero, they were 0.05 V off. The measured values were interpolated or scaled from other doses, and the other elements and quantities are unchecked at this one. No measured shift was compared for Pa. Measured with Ti alone, in other stacks: about +0.25 V for 1 nm of its oxide (Maeng et al., Applied Physics Letters 96, 082905, 2010).", "limits": "There is no silicon channel, gate metal or fixed charge, and the layer was put at the interface by hand. The potentials have no explicit long-range electrostatics. PET-MAD's energies favour large dipoles more than r²SCAN's do, so it probably exaggerates differences between layers. The slab's free faces can set its gap. The melt's height is fixed by an assumed volume for each oxide, which the added thickness mostly repeats.", "note": "This is one small glass. Its step scatters from glass to glass by 0.6 to 1.2 V, depending on the layer, so only the mean of many is a prediction. A state's shares are as the DFT code divides it among the atoms, and another division would give other shares.", "zero_of_the_shifts": "The blank only adds HfO₂ to HfO₂, which should shift nothing, yet its vacuum step lies 0.21 ± 0.05 V from that of the stack with no layer, for an unknown cause. So the zero of these shifts is unsure by about that much, and those from the blank were mostly more negative than the measured ones. This layer's mean shift is negative from the blank and positive from the stack with no layer, so the calculation doesn't show which way it moves a threshold.", "threshold_shift_of_all_cells_V": {"mean": -0.113, "standard_error": 0.058, "cells": 128, "mean_from_the_stack_with_no_layer": 0.1}, "r2SCAN": {"vacuum_step_hafnia_less_silica_eV": -2.53, "slab_gap_eV": 2.944, "highest_filled_state_shares": {"O": 0.95, "Si": 0.03, "Hf": 0.01, "Ti": 0.01, "Pa": 0.01}, "lowest_empty_state_shares": {"O": 0.1, "Si": 0.0, "Hf": 0.01, "Ti": 0.0, "Pa": 0.89}, "threshold_shift_V": 0.932, "largest_force_left_eV_per_angstrom": 0.09, "dopants": {"Pa": {"effective_coordination_number": 5.53, "oxygen_bond_angstrom": 2.192, "share_of_its_oxygens_on_Si": 0.23, "share_of_its_oxygens_on_Hf": 0.85}, "Ti": {"effective_coordination_number": 4.46, "oxygen_bond_angstrom": 1.87, "share_of_its_oxygens_on_Si": 0.56, "share_of_its_oxygens_on_Hf": 0.44}}, "Si_O_Si_bridges": 43, "oxygens_on_one_Si": 10, "O_O_bonds": 0}, "structure_from_the_learned_potentials": {"cell_angstrom": [10.5, 10.5, 28.0], "elements": "O O Si O O Si O Si Si O O O Si O O O O O O O O O O Si O O O O O Si Si O Si Si O O O O Si O O O O Si Si O Si Si Si O O Si Si O Si O O O Si O O O Si O Si O O Si O O O Si O O Hf O O O Hf O Hf O O O O O O Hf O O Hf O O O O O Hf O Hf O Hf O Hf O Hf Hf O Hf Hf Hf O Hf O O Hf O O Hf O Hf O Hf O O O O O O O O Hf Hf O Hf O O O O Hf O Hf O O O Ti Pa O Pa O O O O Ti O O O O", "tags": "1011100100000111101111000110011001011110001000101000001011010010000110101212212112111221121111211222112222122221212121221122122111121112222112121111111111111", "positions_angstrom": [[3.086, 7.827, 12.262], [4.267, 9.809, 8.735], [1.958, 1.247, 11.575], [2.984, 3.761, 18.305], [5.595, 2.489, 12.766], [1.011, 0.326, 6.688], [6.202, 9.382, 6.814], [9.286, 0.636, 11.581], [4.406, 6.244, 7.156], [1.91, 1.123, 5.586], [3.037, 5.492, 7.547], [6.726, 3.792, 5.127], [10.164, 8.204, 6.575], [1.124, 6.438, 9.895], [8.8, 9.897, 10.589], [2.246, 6.058, 13.987], [8.596, 4.29, 10.77], [7.624, 4.59, 7.545], [2.086, 9.046, 10.214], [6.822, 6.732, 14.246], [2.763, 2.428, 12.367], [2.695, 1.057, 10.124], [8.337, 10.475, 7.805], [10.288, 6.881, 9.116], [7.386, 8.302, 8.853], [1.848, 4.002, 9.318], [7.26, 7.921, 11.651], [5.408, 3.419, 7.408], [9.9, 5.67, 8.11], [1.977, 8.892, 11.832], [7.804, 7.19, 13.022], [10.489, 1.35, 7.393], [3.357, 1.663, 6.113], [1.57, 5.027, 10.566], [8.288, 2.269, 6.473], [0.307, 1.281, 11.28], [2.898, 5.315, 11.427], [3.907, 1.081, 14.225], [8.127, 8.416, 10.343], [9.252, 4.658, 5.623], [2.946, 2.609, 7.394], [0.332, 9.541, 5.962], [4.726, 6.01, 13.167], [2.288, 4.052, 7.722], [7.985, 3.82, 6.155], [8.599, 2.178, 9.109], [7.873, 2.95, 10.298], [4.647, 9.438, 7.194], [2.757, 10.181, 9.269], [0.233, 6.815, 5.94], [1.908, 10.267, 7.912], [6.268, 4.406, 8.398], [8.918, 1.454, 7.711], [4.84, 5.424, 5.79], [4.083, 2.511, 13.409], [10.433, 8.205, 8.189], [9.282, 0.148, 13.082], [6.446, 3.557, 9.766], [7.622, 9.087, 7.468], [9.23, 7.24, 10.251], [4.16, 0.255, 6.341], [5.475, 5.844, 8.365], [9.399, 4.602, 12.156], [4.175, 7.852, 6.947], [10.364, 5.351, 6.578], [8.543, 8.26, 6.415], [1.026, 4.237, 6.721], [3.227, 6.266, 12.702], [8.201, 0.78, 17.882], [4.233, 2.712, 5.197], [8.965, 3.484, 13.226], [5.255, 3.833, 5.812], [8.875, 6.033, 12.695], [6.687, 0.727, 22.813], [1.303, 2.567, 18.602], [6.69, 4.226, 22.823], [1.436, 0.724, 22.814], [6.17, 9.514, 16.672], [2.731, 9.467, 22.444], [4.018, 3.724, 14.469], [6.772, 5.924, 18.654], [9.457, 2.474, 21.054], [0.334, 0.728, 19.152], [9.284, 6.403, 16.895], [6.738, 3.93, 14.733], [9.128, 7.726, 22.866], [6.735, 5.973, 20.861], [10.17, 0.499, 16.937], [8.32, 4.693, 18.878], [6.732, 9.476, 20.856], [3.526, 5.721, 18.308], [5.509, 0.644, 19.236], [5.216, 4.489, 19.131], [5.023, 7.249, 19.134], [6.736, 2.483, 20.859], [1.588, 1.719, 16.741], [4.602, 2.387, 18.502], [1.484, 5.97, 20.861], [2.734, 2.47, 22.447], [6.688, 7.728, 22.815], [2.093, 9.867, 18.94], [1.176, 9.634, 17.246], [7.983, 9.473, 22.44], [4.204, 9.469, 21.054], [0.07, 0.724, 21.34], [7.984, 2.472, 22.444], [8.026, 1.788, 11.467], [7.984, 5.973, 22.446], [2.732, 5.968, 22.449], [0.069, 7.723, 21.34], [3.877, 7.72, 22.871], [5.668, 9.182, 18.567], [3.882, 4.219, 22.873], [3.121, 8.708, 15.271], [5.318, 7.721, 21.344], [3.728, 9.208, 18.072], [4.206, 5.971, 21.061], [6.647, 1.004, 16.551], [1.435, 7.72, 22.816], [0.072, 4.224, 21.344], [8.958, 9.554, 16.177], [2.034, 7.093, 15.61], [9.128, 0.721, 22.865], [9.455, 9.474, 21.048], [0.565, 0.161, 15.006], [3.876, 0.715, 22.867], [1.486, 2.48, 20.86], [1.665, 6.272, 17.618], [0.356, 4.238, 19.294], [9.898, 2.566, 17.595], [5.298, 5.27, 14.897], [5.323, 4.223, 21.348], [7.389, 7.87, 18.398], [8.312, 2.654, 18.792], [0.525, 8.569, 12.466], [4.208, 2.473, 21.06], [1.482, 9.471, 20.857], [9.132, 4.222, 22.867], [5.318, 0.721, 21.341], [0.125, 7.794, 19.304], [10.33, 6.073, 18.511], [1.439, 4.223, 22.822], [6.595, 2.732, 17.778], [9.456, 5.973, 21.057], [10.203, 9.251, 13.971], [2.728, 0.201, 15.66], [8.534, 8.324, 13.942], [7.886, 7.789, 16.155], [0.448, 4.577, 11.66], [0.361, 7.898, 15.134], [3.914, 5.942, 16.441], [4.619, 1.441, 16.773], [7.286, 2.683, 13.62], [2.272, 10.388, 12.44], [7.431, 1.334, 14.842], [6.477, 6.034, 16.701], [2.912, 1.197, 19.003]]}, "structure_after_r2SCAN": {"cell_angstrom": [10.5, 10.5, 28.0], "elements": "O O Si O O Si O Si Si O O O Si O O O O O O O O O O Si O O O O O Si Si O Si Si O O O O Si O O O O Si Si O Si Si Si O O Si Si O Si O O O Si O O O Si O Si O O Si O O O Si O O Hf O O O Hf O Hf O O O O O O Hf O O Hf O O O O O Hf O Hf O Hf O Hf O Hf Hf O Hf Hf Hf O Hf O O Hf O O Hf O Hf O Hf O O O O O O O O Hf Hf O Hf O O O O Hf O Hf O O O Ti Pa O Pa O O O O Ti O O O O", "tags": "1011100100000111101111000110011001011110001000101000001011010010000110101212212112111221121111211222112222122221212121221122122111121112222112121111111111111", "positions_angstrom": [[3.122, 7.82, 12.247], [4.267, 9.809, 8.735], [1.976, 1.237, 11.555], [3.058, 3.582, 18.215], [5.651, 2.435, 12.716], [1.011, 0.326, 6.688], [6.202, 9.382, 6.814], [9.308, 0.623, 11.571], [4.406, 6.244, 7.156], [1.91, 1.123, 5.586], [3.037, 5.492, 7.547], [6.726, 3.792, 5.127], [10.164, 8.204, 6.575], [1.125, 6.442, 9.898], [8.807, 9.889, 10.587], [2.327, 6.014, 13.965], [8.633, 4.262, 10.769], [7.624, 4.59, 7.545], [2.103, 9.034, 10.191], [6.864, 6.711, 14.217], [2.8, 2.416, 12.333], [2.706, 1.048, 10.11], [8.337, 10.475, 7.805], [10.288, 6.881, 9.116], [7.386, 8.302, 8.853], [1.851, 3.996, 9.315], [7.255, 7.908, 11.628], [5.408, 3.419, 7.408], [9.9, 5.67, 8.11], [2.01, 8.874, 11.801], [7.823, 7.159, 12.966], [10.489, 1.35, 7.393], [3.357, 1.663, 6.113], [1.592, 5.03, 10.551], [8.288, 2.269, 6.473], [0.323, 1.273, 11.273], [2.937, 5.316, 11.386], [3.943, 1.058, 14.173], [8.131, 8.414, 10.327], [9.252, 4.658, 5.623], [2.946, 2.609, 7.394], [0.332, 9.541, 5.962], [4.792, 5.995, 13.105], [2.288, 4.052, 7.722], [7.985, 3.82, 6.155], [8.599, 2.178, 9.109], [7.876, 2.942, 10.294], [4.647, 9.438, 7.194], [2.763, 10.177, 9.255], [0.233, 6.815, 5.94], [1.908, 10.267, 7.912], [6.268, 4.406, 8.398], [8.918, 1.454, 7.711], [4.84, 5.424, 5.79], [4.138, 2.478, 13.35], [10.433, 8.205, 8.189], [9.328, 0.118, 13.072], [6.458, 3.57, 9.776], [7.622, 9.087, 7.468], [9.23, 7.238, 10.25], [4.16, 0.255, 6.341], [5.475, 5.844, 8.365], [9.445, 4.569, 12.144], [4.175, 7.852, 6.947], [10.364, 5.351, 6.578], [8.543, 8.26, 6.415], [1.026, 4.237, 6.721], [3.284, 6.254, 12.662], [8.281, 0.634, 17.852], [4.233, 2.712, 5.197], [9.034, 3.443, 13.216], [5.255, 3.833, 5.812], [8.893, 5.999, 12.669], [6.765, 0.552, 22.743], [1.381, 2.409, 18.543], [6.768, 4.051, 22.753], [1.514, 0.55, 22.744], [6.29, 9.336, 16.614], [2.81, 9.292, 22.374], [4.085, 3.695, 14.408], [6.832, 5.772, 18.561], [9.535, 2.3, 20.984], [0.411, 0.561, 19.094], [9.351, 6.327, 16.865], [6.797, 3.906, 14.651], [9.207, 7.552, 22.796], [6.813, 5.798, 20.791], [10.252, 0.38, 16.87], [8.4, 4.547, 18.797], [6.81, 9.302, 20.786], [3.577, 5.55, 18.25], [5.581, 0.466, 19.168], [5.283, 4.329, 19.058], [5.09, 7.073, 19.075], [6.814, 2.308, 20.789], [1.659, 1.56, 16.697], [4.667, 2.207, 18.419], [1.562, 5.796, 20.791], [2.812, 2.296, 22.377], [6.766, 7.553, 22.745], [2.151, 9.688, 18.87], [1.252, 9.493, 17.164], [8.061, 9.298, 22.37], [4.282, 9.294, 20.984], [0.148, 0.55, 21.27], [8.062, 2.298, 22.374], [8.048, 1.775, 11.47], [8.062, 5.799, 22.376], [2.811, 5.794, 22.379], [0.147, 7.549, 21.27], [3.955, 7.546, 22.801], [5.74, 9.007, 18.496], [3.96, 4.044, 22.803], [3.158, 8.611, 15.227], [5.396, 7.546, 21.274], [3.791, 9.02, 18.029], [4.284, 5.796, 20.991], [6.748, 0.838, 16.499], [1.514, 7.546, 22.746], [0.151, 4.049, 21.274], [9.023, 9.484, 16.067], [2.047, 7.018, 15.589], [9.206, 0.546, 22.795], [9.533, 9.3, 20.978], [0.672, 0.066, 14.946], [3.954, 0.541, 22.797], [1.564, 2.306, 20.79], [1.719, 6.111, 17.569], [0.434, 4.073, 19.233], [9.965, 2.417, 17.546], [5.353, 5.235, 14.837], [5.401, 4.048, 21.278], [7.451, 7.705, 18.335], [8.371, 2.508, 18.738], [0.552, 8.531, 12.416], [4.287, 2.298, 20.99], [1.56, 9.297, 20.787], [9.21, 4.047, 22.797], [5.396, 0.546, 21.271], [0.211, 7.631, 19.239], [10.381, 5.907, 18.46], [1.517, 4.048, 22.752], [6.661, 2.562, 17.712], [9.534, 5.799, 20.987], [10.251, 9.201, 13.93], [2.812, 0.11, 15.588], [8.571, 8.278, 13.89], [7.976, 7.682, 16.054], [0.493, 4.565, 11.664], [0.379, 7.792, 15.058], [3.987, 5.843, 16.414], [4.702, 1.246, 16.701], [7.344, 2.633, 13.572], [2.288, 10.37, 12.417], [7.494, 1.296, 14.814], [6.563, 5.916, 16.615], [2.985, 1.013, 18.921]]}, "run_times": ["melt and quench of 2 cells with the learned potential PET-MAD, 64 runs (157 atoms): 2,881 to 5,072 s each on 4 vCPUs (AMD EPYC, Intel Xeon).", "r²SCAN relaxation, 128 runs (157 atoms): 194 to 1,286 s each on 16 vCPUs (AMD EPYC, Intel Xeon).", "HSE06 single point, 4 runs (157 atoms): 409 to 692 s each on 16 vCPUs (AMD EPYC)."]}